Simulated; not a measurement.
{"formula": "Sn(SeO3)2", "space_group": "P2_1/c", "property": "lattice thermal conductivity", "of": {"temperature_K": 300}, "method": {"name": "the phonons' Boltzmann equation by relaxation times, with three-phonon and isotope scattering, and wave-like tunnelling between branches, on forces from r²SCAN", "program": "The DFT code and phono3py 4.13, with our own scripts for the force constants", "known_error": "In our tests near 300 K, some in PBEsol, crystals that were too anharmonic for this method or had imaginary modes came out at 0.3 to 4 times the measured value."}, "notes": ["The crystal is taken as perfectly ordered, and any mixing of its elements on one kind of site, as in a solid solution, would usually lower the conductivity, and greatly if their masses differ widely.", "An element's sites are numbered in the order in which the structure lists them.", "Wavevectors q are in the reciprocal axes of the conventional cell.", "The values leave out spin–orbit coupling.", "The remaining notes are on the crystal's structure and ground state.", "The gap in r²SCAN is typically 20 to 30% too narrow, by our tests."], "caution": "Some of these results are doubtful; see the notes after them.", "values": {"conductivity_W_per_m_K": null}, "structure": {"cell": {"a": 4.811, "b": 8.594, "c": 7.036, "beta": 111.43}, "sites": [["Sn", "2a", 0, 0, 0], ["Se", "4e", 0.3616, 0.1509, 0.6883], ["O", "4e", 0.0827, 0.0646, 0.7433], ["O", "4e", 0.2782, 0.1567, 0.1984], ["O", "4e", 0.3493, 0.6538, 0.5794]], "relaxed_in": "r²SCAN", "starting_structure": "a calculated one from the Materials Project"}, "ground_state": {"method": "r²SCAN", "program": "dft", "energy_above_hull_meV_per_atom": 0, "magnetic_order": "none"}, "notes_on_the_results": {"notes": ["The conductivity isn't settled, since the fitted force constants give imaginary phonons, among them a long sound wave of 13i cm⁻¹ at q = (1/12, 0, −1/12) (in the Brillouin zone of P2_1/c), with 48% of its kinetic energy on O (22% on O1 and 14% on O2), 27% on Se and 25% on Sn, so the crystal may be unstable at 0 K in this method, though the error from the fit or the k-points can be as large in a soft mode.", "With the imaginary modes simply left out, phono3py gives 1.5 W/(m K) at 300 K, as a mean over directions, with principal values from 1.1 to 1.8. That is by relaxation times and tunnelling, and without four-phonon scattering. It may be far off, and counts as no value. In our test in DFT, five real crystals with modes of up to 110i cm⁻¹ came out at 0.3 to 1.9 times their measured conductivities.", "Its harmonic spectrum, by frozen waves, leaves it unsettled whether any mode is imaginary. The lowest came out at 5i cm⁻¹ at q = (0, 1/6, 0)."]}, "run_times": {"this_property": ["Drawing of randomly displaced supercells: 2 s on 4 vCPUs (AMD EPYC).", "r²SCAN single point, 72 runs: from 8 s (72 atoms, 4 k-points) to 24 s (90 atoms, 2×2×2 k-mesh) on 16 vCPUs, summing to 16 min.", "r²SCAN single point, 10 runs: from 18 s (54 atoms, 4 k-points) to 26 s (54 atoms, 6 k-points) on 4 vCPUs (AMD EPYC), summing to 3.7 min.", "r²SCAN DFPT permittivity and Born charges with their ground state (18 atoms, 40 k-points, further k-points of its own for the field's response): 23 s on 16 vCPUs (Intel Xeon).", "phono3py, harmonic phonons, after a fit of force constants to given forces (18 atoms, 385 q-points): 2.0 min on 16 vCPUs (AMD EPYC).", "phono3py, phonon Boltzmann transport by relaxation times with three-phonon scattering, after a fit of force constants to given forces (18 atoms, 385 q-points): 4.5 min on 16 vCPUs (AMD EPYC).", "Together these used 6.4 vCPU-hours."]}}